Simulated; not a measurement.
{"formula": "Rb2NiAuBr6", "space_group": "I4/mmm", "property": "electric field gradients and quadrupole couplings", "method": {"name": "r²SCAN+U+rVV10 (U = 2.4 eV on Ni)", "program": "our DFT code", "known_error": "These runs use our DFT code's usual PAW data, as the ground state did."}, "notes": ["The gradients are for atoms at rest. Vzz is the tensor's principal value of largest size. A coupling is the size of eQVzz/h, for the isotope's tabulated quadrupole moment Q (Stone, IAEA, INDC(NDS)-0833, 2021). A site's number counts its element's sites in the structure's order.", "Spin–orbit coupling is left out, which can move the gradients at and beside Au. In our tests it moved some heavy elements' by next to nothing, and Bi's in Bi₂Se₃ by over half.", "The gradients are those of the magnetic state, whose order, uneven filling of the orbitals or slight distortion can give a site a gradient or an asymmetry that the structure's symmetry forbids. Where it makes a site's atoms differ, the largest is given. An NQR line leaves out the hyperfine field of that order, which would split it.", "The remaining notes are on the crystal's structure and ground state.", "In our tests on five chlorides and bromides, the gap in r²SCAN with a U was up to 1.5 eV too narrow.", "r²SCAN+U+rVV10 can choose the wrong magnetic order, or give one to a crystal that really has none."], "caution": "The crystal's structure or ground state is in some doubt; see the notes after the results.", "structure": {"cell": {"a": 7.332, "c": 10.984}, "sites": [["Rb", "4d", 0, 0.5, 0.25], ["Ni", "2a", 0, 0, 0], ["Au", "2b", 0, 0, 0.5], ["Br", "4e", 0, 0, 0.2195], ["Br", "8h", 0.2528, 0.2528, 0]], "relaxed_in": "r²SCAN+U+rVV10 (U = 2.4 eV on Ni)", "starting_structure": "a calculated one from the Open Quantum Materials Database"}, "values": {"sites": {"Rb": {"Vzz_1e21_V_per_m2": 0.52, "asymmetry": 0.0, "isotope": "87Rb", "quadrupole_coupling_size_MHz": 1.68, "highest_NQR_line_MHz": 0.841}, "Ni": {"Vzz_1e21_V_per_m2": -9.27, "asymmetry": 0.0, "isotope": "61Ni", "quadrupole_coupling_size_MHz": 36.3, "highest_NQR_line_MHz": 18.2}, "Au": {"Vzz_1e21_V_per_m2": -0.125, "asymmetry": 0.0, "Vzz_axis": "along c", "isotope": "197Au", "quadrupole_coupling_size_MHz": 1.65, "highest_NQR_line_MHz": 0.825}, "Br1": {"Vzz_1e21_V_per_m2": 30.4, "asymmetry": 0.0, "isotope": "79Br", "quadrupole_coupling_size_MHz": 227, "highest_NQR_line_MHz": 113}, "Br2": {"Vzz_1e21_V_per_m2": 48.4, "asymmetry": 0.02, "isotope": "79Br", "quadrupole_coupling_size_MHz": 361, "highest_NQR_line_MHz": 181}}}, "ground_state": {"method": "r²SCAN+U+rVV10", "program": "our DFT code", "energy_above_hull_meV_per_atom": 74, "magnetic_order": "antiferromagnetic"}, "notes_on_the_results": {"notes": ["By Löwdin's projections in our DFT code, Au's d orbitals hold 9.56 electrons, and dxy + dx²−y² − (dxz + dyz)/2 − dz² is −0.30, with z along the axis of Vzz. These counts move charge from anions to cations, so they compare only between sites with like neighbours, and to about 0.03 electron. A positive imbalance makes Vzz more positive, but uneven p orbitals, which aren't counted, often outweigh it.", "The gradient at Au is less sure than the known error says. Those of linear gold(I) were 11 to 38% too small, and those of square-planar gold(III) up to 1.9 mm/s off, most of all where the measured one is near zero.", "The gradient at Ni is less sure than the known error says. In our repeats of gradients over 0.3 × 10²¹ V/m² that passed our other checks, our DFT code's and VASP's sizes differed by over a quarter at 17 of 48 sites of Ni, against 4% of the sites of most other elements.", "The remaining notes are on the crystal's structure and ground state.", "The electrons with a U may settle in several states, and this is the lowest that a search found in this cell."]}, "run_times": {"this_property": ["Our DFT code, r²SCAN+U+rVV10 single point with electric field gradients (20 atoms, 64 k-points, spin-polarised): 3.4 min on 4 vCPUs (Intel Xeon).", "Our DFT code, r²SCAN+U+rVV10 single point (20 atoms, 64 k-points, spin-polarised): 38 s on 16 vCPUs (Intel Xeon).", "Together these used 24 vCPU-minutes."]}}